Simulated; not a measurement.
{"formula": "Mn2PtGa", "space_group": "P4/mmm", "property": "orbital make-up of the electronic states", "method": {"name": "r²SCAN, with Löwdin's projections of the states", "program": "our DFT code", "known_error": "In our tests on 61 crystals, our DFT code and VASP agreed within 0.05 eV on a centre and 1 point on a share nine times in ten, but another choice of orbitals often changes a share by 10 to 60% of itself, and typically moves a centre by 0.1 eV, or by 0.3 for an early metal's d and 0.7 for a metal's p."}, "notes": ["Our DFT code projects the states on free atoms' orbitals, made orthogonal by Löwdin's method, and our own script averages over energy, so counts and shares are approximate.", "A shell's centre is the mean energy of the middle 80% of its filled states, over all its element's atoms, and its marks are the means around their 10% and 90% points. Its count includes its share of the bonds, so a formally empty shell has one too.", "Energies are from the Fermi level, and states are counted down to −12 eV, or −17 for Ga 4s and Ga 4p. A shell may have gaps between its marks, so its centre is a mean and needn't be a level. Weight in a distant band can pull a mark far out, and the centre too.", "Densities of states are of both spins, and are converged to about 5%, except beside narrow peaks and in dips. Those at the Fermi level are averaged over about 0.1 eV, so beside a steep edge they take in its tail.", "The rest of the states lies in shells that aren't named, such as most elements' outer s, or in no orbital, as between the atoms. Most metals' empty p shells aren't projected on, so their neighbours' counts and shares take in part of that weight.", "These states are calculated without spin–orbit coupling, which would split Pt 5d.", "The remaining notes are on the crystal's structure and ground state.", "r²SCAN can give a metal moments that are too large, or that the real one lacks, and can choose the wrong order.", "r²SCAN's large moments on Mn made several metals' volumes over 5% too large in our tests."], "caution": "The crystal's structure or ground state is in some doubt; see the notes after the results.", "structure": {"cell": {"a": 3.886, "c": 3.854}, "sites": [["Mn", "2e", 0, 0.5, 0.5], ["Pt", "1a", 0, 0, 0], ["Ga", "1c", 0.5, 0.5, 0]], "relaxed_in": "r²SCAN", "starting_structure": "a calculated one from the Alexandria database"}, "values": {"filled_shells": {"Mn 3d": {"electrons_per_atom": 5.6, "centre_eV": -3.16, "lower_mark_eV": -5.1, "upper_mark_eV": -1.3}, "Pt 5d": {"electrons_per_atom": 9.0, "centre_eV": -3.91, "lower_mark_eV": -5.6, "upper_mark_eV": -1.9}, "Ga 4s": {"electrons_per_atom": 1.3, "centre_eV": -7.12, "lower_mark_eV": -9.5, "upper_mark_eV": -1.4}, "Ga 4p": {"electrons_per_atom": 2.7, "centre_eV": -3.85, "lower_mark_eV": -7.0, "upper_mark_eV": -0.6}}, "states_at_the_fermi_level_per_eV_per_atom": 0.39, "mean_states_per_eV_per_atom_in_ranges_from_the_fermi_level": {"−1.5 to 0 eV": 0.47, "−0.3 to 0 eV": 0.55, "0 to 0.3 eV": 0.36, "0 to 1.5 eV": 0.56}, "shares_at_the_fermi_level_percent": {"Mn 3d": 47, "Ga 4p": 24, "Pt 5d": 11, "Ga 4s": 3, "the rest": 15}, "states_at_the_fermi_level_per_eV_per_atom_of_its_element": {"Mn 3d": 0.37, "Pt 5d": 0.17, "Ga 4s": 0.045, "Ga 4p": 0.38}}, "ground_state": {"method": "r²SCAN", "program": "our DFT code", "energy_above_hull_meV_per_atom": 0, "magnetic_order": "antiferromagnetic"}, "notes_on_the_results": {"notes": ["Within 1.5 eV of the Fermi level the density of states, per eV and atom and averaged over about 0.1 eV, is highest (1.05) at +1.20 eV. Within 1.5 eV of the Fermi level it is lowest (0.36) at +0.10 eV.", "The remaining notes are on the crystal's structure and ground state.", "In its magnetic order, a distortion shifts atoms by up to 0.02 Å, which is averaged out in the structure that is given."]}, "run_times": {"this_property": ["Our DFT code, r²SCAN single point with density of states (16 atoms, 225 k-points, 1,377-point k-mesh for the density of states, spin-polarised): 46 s on 16 vCPUs (AMD EPYC)."]}}